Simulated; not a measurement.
{"formula": "Sr3Al2P4", "space_group": "C2/c", "property": "point defect", "of": {"defect": "Mg on Al's site"}, "method": {"name": "r²SCAN supercell at one k-point, searched from several starting structures in PBEsol, corrected for its size, and set against HSE06's band edges", "program": "VASP 6.6.1, with our DFT code for the band edges and the permittivity, and pydefect 0.10.1 for the correction", "known_error": "Twenty-four acceptors' levels were 0.26 eV from measured ones on average, and mostly too deep, and localised holes were up to 0.8 eV too deep; formation energies were 0.5 eV off for Schottky and Frenkel pairs, nearly all in halides, and a like calculation of neutral oxygen vacancies was 0.8 eV off."}, "notes": ["Charges from +1 to −1 were calculated, in a supercell of 54 atoms whose images lie 10.2 Å apart. There, at one mean-value k-point, away from Γ, VASP relaxed nine defect structures with PBEsol, and then, with r²SCAN, the best at each charge that the defect held. A relaxation stops, often at its first step in the second functional, once it is predicted to gain under 4 meV more in the first or 8 meV in the second, and that gain is counted. One that runs out of steps may have up to 50 meV left. The size correction (after Kumagai and Oba) uses a static permittivity of 13.3 to 17.2 by axis.", "Only the nearest neighbours are listed, so longer bonds may be left out.", "The remaining notes are on the crystal's structure and ground state.", "The gap in r²SCAN is typically 20 to 30% too narrow, by our tests."], "caution": "Some of these results are doubtful; see the notes after them.", "values": {"host_band_gap_eV": 1.98, "stable_charges": [0, -1], "further_charges_may_be_stable": true, "transition_levels": [{"charges": "0/-1", "above_valence_band_eV": 0.14, "below_conduction_band_eV": 1.83}], "formation_energy_with_fermi_level_at_valence_band_top_eV": {"+1": 1.09, "0": 1.08, "-1": 1.23}, "formation_energy_with_fermi_level_in_mid_gap_eV": 0.24, "growth_for_these_energies": {"favours_the_defect": "most", "chemical_potentials_from_elements_at_0_K_eV": {"Mg": -1.32, "Al": -1.3}, "in_equilibrium_with": ["solid SrP from the Materials Project", "solid SrMg₂P₂ (structure by analogy)"]}, "unpaired_electrons": {"0": 1, "-1": 0}}, "structure": {"cell": {"a": 13.199, "b": 10.184, "c": 6.682, "beta": 91.21}, "sites": [["Sr", "4e", 0, 0.0983, 0.25], ["Sr", "8f", 0.1226, 0.3692, 0.5427], ["Al", "8f", 0.2051, 0.1231, 0.9197], ["P", "8f", 0.1186, 0.3225, 0.0237], ["P", "8f", 0.1608, 0.0789, 0.5789]], "relaxed_in": "r²SCAN", "starting_structure": "a calculated one from the Materials Project"}, "ground_state": {"method": "r²SCAN", "program": "our DFT code", "energy_above_hull_meV_per_atom": 0, "magnetic_order": "none"}, "notes_on_the_results": {"notes": ["Aligned by the mean electrostatic potential, HSE06's valence-band top lies 0.28 eV below r²SCAN's, and its conduction-band bottom 0.07 eV above r²SCAN's, whose gap is 1.62 eV with the supercell's settings. Unless it is said below, a deep level stays put while those edges move, so its depth changes by that edge's shift.", "At the level (0/−1) the hole is localised on a pair of P that were 3.69 Å apart. Its energy is taken from the orbital that it empties, in the distorted cell with that orbital filled, since r²SCAN would spread it out, and moves with the valence-band top from r²SCAN to HSE06. In our tests holes that spread this far over their neighbours came out 0.2 to 0.3 eV too deep in a cell of the usual size. So this acceptor may really be shallow. It isn't known whether the defect can turn positive, since no starting structure put a second hole into the first one's distortion.", "At a charge of −1, it has 4 P at 2.51 to 2.56 Å and 1 Al at 2.98 Å, where Al had 4 P at 2.38 to 2.44 Å and 1 Al at 3.03 Å. At a charge of 0 the defect has the localised hole. It is shared by two P, which close from 3.69 to 3.47 Å and hold 29% and 25% of its orbital.", "At a charge of +1 it or the atoms near it can rearrange, but the best such structure that was found misses being stable by 0.00 eV where it comes nearest: it has 4 P at 2.40 to 2.55 Å and 1 Al at 2.78 Å, where Al had 4 P at 2.38 to 2.44 Å, and lies 0.4 Å off the site, and one P atom has moved 0.9 Å off its site, and two P have formed a bond of 2.32 Å.", "These further numbers aren't settled. The distortion that traps the hole costs 0.33 eV, so that its light would peak at 1.50 eV.", "With the Fermi level less than 0.75 eV below the conduction-band bottom its energy is below zero, so it would form until it had pushed the Fermi level back.", "The remaining notes are on the crystal's structure and ground state.", "Learned potentials relaxed some other structures of this formula and put them higher, and DFT didn't calculate them, so one may still be lower."]}, "run_times": {"this_property": ["Our DFT code, r²SCAN single point (18 atoms, 24 k-points): 9 s on 4 vCPUs (AMD EPYC).", "Our DFT code, HSE06 single point (18 atoms, 36 k-points): 84 s on 32 vCPUs (AMD EPYC).", "Our DFT code, r²SCAN single point with band energies (18 atoms, 50 k-points, bands at 4 k-points): 13 s on 4 vCPUs (AMD EPYC).", "Our DFT code, r²SCAN DFPT Γ-point phonons, permittivity and Born charges with their ground state (18 atoms, 32 k-points, further k-points of its own for the field's response): 81 s on 16 vCPUs (AMD EPYC).", "pydefect, finite-size charge corrections, 13 runs: 3 to 4 s each on 4 vCPUs (AMD EPYC), summing to 41 s.", "Its runs, timed or not, include those on the perfect crystal, and any on an element, but not those behind its hull of competing phases."]}}